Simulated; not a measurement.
{"formula": "NdTiGe", "space_group": "P4/nmm", "property": "orbital make-up of the electronic states", "method": {"name": "r²SCAN, with Löwdin's projections of the states", "program": "our DFT code", "known_error": "In our tests on 61 crystals, our DFT code and VASP agreed within 0.05 eV on a centre and 1 point on a share nine times in ten, but another choice of orbitals often changes a share by 10 to 60% of itself, and typically moves a centre by 0.1 eV, or by 0.3 for an early metal's d and 0.7 for a metal's p."}, "notes": ["Our DFT code projects the states on free atoms' orbitals, made orthogonal by Löwdin's method, and our own script averages over energy, so counts and shares are approximate.", "A shell's centre is the mean energy of the middle 80% of its filled states, over all its element's atoms, and its marks are the means around their 10% and 90% points. Its count includes its share of the bonds, so a formally empty shell has one too.", "Energies are from the Fermi level, and states are counted down to −17 eV. A shell may have gaps between its marks, so its centre is a mean and needn't be a level. Weight in a distant band can pull a mark far out, and the centre too.", "Densities of states are of both spins, and are converged to about 5%, except beside narrow peaks and in dips. Those at the Fermi level are averaged over about 0.1 eV, so beside a steep edge they take in its tail.", "The rest of the states lies in shells that aren't named, such as most elements' outer s, or in no orbital, as between the atoms. Most metals' empty p shells aren't projected on, so their neighbours' counts and shares take in part of that weight.", "The d shell of Nd is wide enough to take in part of the neighbours' states, so its weight in the filled states and at the Fermi level can be too high.", "The remaining notes are on the crystal's structure and ground state.", "A real form can lie above another if it is made at high pressure or temperature. DFT can also misrank two forms, as r²SCAN puts rutile above anatase, and hcp Co above bcc.", "Nd is calculated as trivalent, with its 4f electrons held in the core, so their moment and levels are left out. Its PAW file is pslibrary's, regenerated with an added f projector that was set by agreement with VASP.", "A non-collinear magnetic order, of which none was calculated, may be lower.", "r²SCAN can give a metal moments that are too large, or that the real one lacks, and can choose the wrong order."], "caution": "The crystal's structure or ground state is in some doubt; see the notes after the results.", "structure": {"origin_choice": 2, "cell": {"a": 4.113, "c": 8.051}, "sites": [["Nd", "2c", 0.25, 0.25, 0.3506], ["Ti", "2a", 0.75, 0.25, 0], ["Ge", "2c", 0.25, 0.25, 0.7773]], "relaxed_in": "r²SCAN", "starting_structure": "a measured one from the Crystallography Open Database"}, "values": {"filled_shells": {"Nd 5d": {"electrons_per_atom": 2.2, "centre_eV": -1.56, "lower_mark_eV": -5.5, "upper_mark_eV": -0.2}, "Ti 3d": {"electrons_per_atom": 2.8, "centre_eV": -1.25, "lower_mark_eV": -3.5, "upper_mark_eV": -0.2}, "Ge 4s": {"electrons_per_atom": 1.4, "centre_eV": -8.35, "lower_mark_eV": -8.9, "upper_mark_eV": -7.0}, "Ge 4p": {"electrons_per_atom": 3.2, "centre_eV": -2.16, "lower_mark_eV": -3.5, "upper_mark_eV": -0.9}}, "states_at_the_fermi_level_per_eV_per_atom": 0.73, "mean_states_per_eV_per_atom_in_ranges_from_the_fermi_level": {"−1.5 to 0 eV": 0.82, "−0.3 to 0 eV": 0.96, "0 to 0.3 eV": 0.52, "0 to 1.5 eV": 0.72}, "shares_at_the_fermi_level_percent": {"Ti 3d": 50, "Nd 5d": 33, "Ge 4p": 7, "Ge 4s": 1, "the rest": 9}, "states_at_the_fermi_level_per_eV_per_atom_of_its_element": {"Nd 5d": 0.73, "Ti 3d": 1.1, "Ge 4s": 0.012, "Ge 4p": 0.16}}, "ground_state": {"method": "r²SCAN", "program": "our DFT code", "energy_above_hull_meV_per_atom": 8, "magnetic_order_without_4f_moments": "ferromagnetic", "kind_of_order_is_decided_in_this_method": false}, "notes_on_the_results": {"notes": ["Within 1.5 eV of the Fermi level the density of states, per eV and atom and averaged over about 0.1 eV, is highest (1.21) at −0.30 eV. It stays above half of that from −1.03 to +0.08 eV. Within 1.5 eV of the Fermi level it is lowest (0.35) at −1.20 eV.", "The remaining notes are on the crystal's structure and ground state.", "The crystal lies 8 meV per atom above another structure of this formula, one built by analogy in space group I4/mmm.", "The magnetic order is undecided, since the lowest states are too close to rank with confidence."]}, "run_times": {"this_property": ["Our DFT code, r²SCAN single point with density of states (6 atoms, 405 k-points, 2,048-point k-mesh for the density of states, spin-polarised): 24 s on 16 vCPUs (AMD EPYC)."]}}